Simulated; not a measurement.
{"formula": "Mn4GaAl5", "space_group": "C2/m", "property": "Bader charges", "method": {"name": "r²SCAN, with Bader's analysis of the density", "program": "our DFT code", "known_error": "In our tests on over 100 crystals, our DFT code's and VASP's mean charges of an element differed by 0.01 e in the median, and by about 0.3 e at most, in perchlorates, where our DFT code's match a calculation with all the electrons."}, "notes": ["Sites are numbered by element in the order of the structure's list, and are given only where an element's atoms differ by 0.05 e or more.", "A Bader charge is not an oxidation state: in a salt it's usually smaller, and in an alloy it also counts how the atoms share the space.", "Our own script averages the atoms' charges, and gives any maximum of the density on a bond between two like atoms of a non-metal or metalloid to those atoms.", "Electrons between the atoms, as in an electride, count as an atom's unless the density has a maximum there.", "The remaining notes are on the crystal's structure and ground state.", "r²SCAN can give a metal moments that are too large, or that the real one lacks, and can choose the wrong order.", "r²SCAN's large moments on Mn made several metals' volumes over 5% too large in our tests."], "structure": {"cell": {"a": 13.58, "b": 4.027, "c": 6.226, "beta": 117.3}, "sites": [["Mn", "4i", 0.1741, 0, 0.9243], ["Mn", "4i", 0.4837, 0, 0.2291], ["Ga", "2a", 0, 0, 0], ["Al", "2c", 0, 0, 0.5], ["Al", "4i", 0.3274, 0, 0.7882], ["Al", "4i", 0.3317, 0, 0.3653]], "relaxed_in": "r²SCAN", "starting_structure": "a calculated one from the Alexandria database"}, "values": {"mean_charges_e": {"Mn": -0.5, "Ga": -0.43, "Al": 0.48}, "charges_of_unlike_sites_e": {"Mn1": -0.42, "Mn2": -0.57, "Al1": 0.65, "Al2": 0.44, "Al3": 0.44}, "mean_basin_volumes_Å3": {"Mn": 15.6, "Ga": 17.1, "Al": 14.3}}, "ground_state": {"method": "r²SCAN", "program": "our DFT code", "energy_above_hull_meV_per_atom": 67, "magnetic_order": "ferromagnetic"}, "run_times": {"this_property": ["Our DFT code, r²SCAN single point with Bader charges (10 atoms, 576 k-points, spin-polarised): 38 s on 16 vCPUs (AMD EPYC)."]}}